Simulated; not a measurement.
{"formula": "La2Au5Zn3", "space_group": "Ibam", "property": "Mössbauer parameters", "of": {"nucleus": "197Au"}, "method": {"name": "r²SCAN", "program": "dft", "known_error": "Those of linear gold(I) were 11 to 38% too small, and those of square-planar gold(III) up to 1.9 mm/s off, most of all where the measured one is near zero."}, "notes": ["Spin–orbit coupling is left out, which can move the gradients at and beside Au. In our tests it moved some heavy elements' by next to nothing, and Bi's in Bi₂Se₃ by over half.", "Where the asymmetry is near 1, the signs and Vzz's axis say little.", "The line was fitted to shifts from −1.47 to +2.45 mm/s, so one outside that range may be further off."], "caution": "Some of these results are doubtful; see the notes after them.", "values": {"sites": {"Au1": {"isomer_shift_mm_per_s": null, "quadrupole_splitting_mm_per_s": 2.4, "Vzz_1e21_V_per_m2": 22.1, "asymmetry": 0.39, "Vzz_axis": "along a"}, "Au2": {"isomer_shift_mm_per_s": null, "quadrupole_splitting_mm_per_s": 0.32, "Vzz_1e21_V_per_m2": 2.97, "asymmetry": 0.06, "Vzz_axis": "at 77° to its shortest bond (to Zn)"}, "Au3": {"isomer_shift_mm_per_s": null, "quadrupole_splitting_mm_per_s": 2.22, "Vzz_1e21_V_per_m2": 18.1, "asymmetry": 1.0}}}, "structure": {"cell": {"a": 10.83, "b": 12.527, "c": 6.155}, "sites": [["La", "8j", 0.2238, 0.1353, 0], ["Au", "4a", 0, 0, 0.25], ["Au", "8g", 0, 0.2825, 0.25], ["Au", "8j", 0.1704, 0.4045, 0], ["Zn", "4b", 0.5, 0, 0.25], ["Zn", "8j", 0.1017, 0.8574, 0]], "relaxed_in": "r²SCAN", "starting_structure": "a calculated one from the Alexandria database"}, "ground_state": {"method": "r²SCAN", "program": "dft", "energy_above_hull_meV_per_atom": 33, "magnetic_order": "none"}, "notes_on_the_results": {"notes": ["The parameters are for atoms at rest. Velocities are for the γ ray of 77.3 keV. The splitting has the sign of eQVzz, for the ground level's tabulated quadrupole moment Q of +547 mb (Stone, IAEA, INDC(NDS)-0833, 2021). A site's number counts its element's sites in the structure's order.", "At Au1 the isomer shift comes out as +5.01 mm/s.", "At Au2 the isomer shift comes out as +3.52 mm/s.", "At Au2, a coarser mesh of k-points changes the quadrupole splitting by 0.03 mm/s.", "At Au3 the isomer shift comes out as +4.97 mm/s.", "At Au3 the asymmetry is so near 1 that the quadrupole splitting and Vzz have no sign.", "By Löwdin's projections in the DFT code, Au1's d orbitals hold 9.72 electrons, and dxy + dx²−y² − (dxz + dyz)/2 − dz² is +0.01, with z along the axis of Vzz; Au2's d orbitals hold 9.73 electrons, and dxy + dx²−y² − (dxz + dyz)/2 − dz² is +0.01, with z along the axis of Vzz; Au3's d orbitals hold 9.68 electrons, and dxy + dx²−y² − (dxz + dyz)/2 − dz² is −0.01, with z along the axis of Vzz. These counts move charge from anions to cations, so they compare only between sites with like neighbours, and to about 0.03 electron. A positive imbalance makes Vzz more positive, but uneven p orbitals, which aren't counted, often outweigh it.", "The isomer shift is against a source in Pt, from the density at the nucleus by a straight line that is fitted to the measured shifts of 12 sites. It misses those by nearly a fifth of their range, so the shift isn't given as a value."]}, "run_times": {"this_property": ["r²SCAN single point with electric field gradients (20 atoms, 540 k-points): 43 s on 16 vCPUs (Intel Xeon).", "r²SCAN single point with electric field gradients on a coarser k-mesh as a check (20 atoms, 256 k-points): 4.1 min on 4 vCPUs (Intel Xeon).", "r²SCAN single point (20 atoms, 256 k-points): 64 s on 16 vCPUs (Intel Xeon).", "Together these used 45 vCPU-minutes."]}}